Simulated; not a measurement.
{"material": "amorphous TeO₂", "defect": "Zr in place of Te", "method": "These results are calculated by density functional theory, in the hybrid HSE06 unless a key names another functional. The film is modelled by 6 periodic cells, with no surface, which were chosen from 8 for a low energy and a wide gap. First the learned potential PET-MAD-S 1.6 quenched them from the melt at about 50 K/ps, with springs to keep hot anions from pairing. r²SCAN then aged each by keeping whichever of over 100 local disturbances lowered it, and r²SCAN+rVV10 relaxed it to zero stress. Plain r²SCAN then relaxed its atoms once more. Each site is a random Te atom of a cell. The film only relaxes about the defect, and isn't melted or annealed with it, so an impurity that was there during growth may be bonded otherwise. Our plane-wave PAW DFT code relaxed each charge at fixed volume and spin, first in r²SCAN (500 eV) from distorted starts and from the neighbouring charges' structures, and then in HSE06 (450 eV) from the best of those, at Γ. Spin–orbit coupling and zero-point motion are left out. Charged cells have Kumagai and Oba's correction, and vertical levels that of Gake et al., both in our own code, with the film's dielectric constants from perturbation theory in r²SCAN, at Γ in one to three of its cells.", "known_error": "In our tests, mostly on vacancies, H and main-group guests in oxides and nitrides, a site's thermodynamic level in HSE06 moved by 0.05 eV in VASP at the same structures (root mean square), by 0.2 in a cell four times as large, and by 0.2 with 60% more starts, which moved a mean of six sites by 0.1. Most hardly moved, and a few by 1 eV or more. Those starts moved HSE06's vertical levels by 0.4 eV, and formation energies in both HSE06 and r²SCAN by 0.2, apart from two sites in Si₃N₄. Where we compared them, HSE06's gaps of such cells lay from about 1.5 eV under measured ones (SiO₂ and AlN) to about 1 over (Nb₂O₅), so whether a level near an edge is in a real film's gap isn't settled.", "check_against_measurements": "In HSE06, eleven vertical levels in amorphous oxides were 0.9 eV from measured absorption, photoemission and detrapping energies (root mean square), which misses our bar of 0.6, though an absorption also has the attraction that these leave out. The error in a change was 1.2 eV, against 2.1 for predicting none. HSE06's thermodynamic levels in two silicate glasses failed against redox potentials in melts: under 80% of pairs were in order, and changes were worse than predicting none. A melt compensates each charge and these cells don't, and the errors follow the defect's charge, by about 1 eV for each unit.", "definitions": "A level is the Fermi level at which two relaxed charges are equal in energy, whatever barrier lies between them. A vertical level keeps the atoms of its first charge, and has no attraction between electron and hole. Each method's edges are its own highest filled and lowest empty levels of the same cell with nothing added. They can be tail states, and they and the film's own traps can lie on the miscoordinated atoms that a fast quench leaves. U is the level at which a charge gains an electron less that at which it loses one. It is given only at sites where every carrier is on or beside the defect, and the spin on the Zr changes in both steps with no bond between anions made or broken, so its mean needn't be the difference of the mean levels. A carrier counts as spread if under about half of it lies in a sphere of 15 atoms' volume. So small a cell can't hold a shallow, hydrogen-like state. A state with no unpaired electron is spin-restricted. Each method has its own state of each charge, which is the lowest that it found, except that one with a spread carrier has to be 0.7 eV lower to count, and one with a carrier trapped elsewhere 0.5 eV. Charges that weren't tried can be lower, as the film itself can trap further carriers. A bond is any contact within 0.45 Å of the covalent radii's sum that no third atom bridges at over 80°. Formation energies have the Fermi level at the method's own valence edge, and exchange atoms with ω-Zr and trigonal Te. They leave out what the glass itself gained, where undoing the defect shows a gain. If the Zr held all the change, its formal valence would be the charge plus 4. An atom's spin or share is that in its Voronoi cell.", "charges_tried": ["+1", "0", "−1"], "site": "3 of 6", "place_angstrom": [10.5, 1.92, 6.14], "bonds_of_the_Te_that_was_there_in_r2scan": "O at 1.86, O at 1.95, O at 2.13, O at 2.16 Å", "the_host_cells_atoms_by_number_of_bonds_in_r2scan": {"O": {"1": 4, "2": 59, "3": 5}, "Te": {"3": 6, "4": 21, "5": 7}}, "structure_before_relaxing_made_from_the_r2scan_host": {"lattice_angstrom": [[11.689, 0.413, 0.108], [0.408, 12.159, -0.186], [0.103, -0.189, 11.283]], "positions_angstrom": {"O1": [3.26, 4.94, 6.33], "O2": [4.18, 8.96, 10.59], "O3": [10.74, 4.18, 10.02], "O4": [5.55, 7.62, 1.23], "O5": [5.64, 3.93, 7.05], "O6": [0.35, 11.66, 9.03], "O7": [6.47, 4.13, 11.32], "O8": [8.82, 3.0, 3.57], "O9": [9.01, 12.42, 3.95], "O10": [1.46, 7.11, 0.15], "O11": [7.77, 5.45, 6.95], "O12": [10.88, 8.06, 4.29], "O13": [7.81, 9.71, 9.44], "O14": [1.95, 4.43, 10.61], "O15": [10.85, 7.01, 6.99], "O16": [8.89, 3.19, 0.95], "O17": [8.99, 0.51, 8.38], "O18": [0.44, 1.87, 5.2], "O19": [8.43, 5.95, 0.67], "O20": [6.99, 1.53, 10.5], "O21": [9.34, 10.75, 6.12], "O22": [8.94, 6.04, 4.64], "O23": [3.32, 7.07, 8.17], "O24": [5.22, 1.36, 7.02], "O25": [9.99, 0.0, 0.33], "O26": [1.69, 9.09, 3.88], "O27": [10.62, 7.76, 0.66], "O28": [4.15, 11.23, 5.41], "O29": [8.18, 9.56, 4.22], "O30": [6.61, 2.47, 1.99], "O31": [1.73, 1.72, 9.94], "O32": [3.09, 8.32, 1.69], "O33": [6.19, 5.41, 9.15], "O34": [1.6, 1.04, 2.68], "O35": [4.72, 3.92, 3.41], "O36": [8.31, 3.49, 9.14], "O37": [-0.43, -0.4, 6.59], "O38": [5.25, 12.32, 0.53], "O39": [4.53, 6.67, 3.9], "O40": [9.64, 10.31, 2.04], "O41": [8.12, 8.68, 0.53], "O42": [9.12, 7.38, 9.28], "O43": [6.41, 10.2, 6.38], "O44": [9.87, 3.98, 5.93], "O45": [3.16, 2.78, 8.02], "O46": [11.67, 6.57, 9.51], "O47": [6.04, 2.11, 4.54], "O48": [1.32, 6.47, 2.78], "O49": [2.12, 3.72, 2.27], "O50": [3.59, 11.19, 2.5], "O51": [4.33, 10.13, 8.07], "O52": [3.75, 5.55, 1.47], "O53": [4.48, 1.19, 9.74], "O54": [6.17, 12.07, 3.06], "O55": [6.7, 7.77, 7.94], "O56": [3.46, 1.34, 4.48], "O57": [1.02, 9.96, -0.29], "O58": [2.28, 9.59, 6.5], "O59": [5.37, 9.34, 3.53], "O60": [10.89, 2.61, 7.91], "O61": [13.44, 7.4, 5.84], "O62": [10.43, 5.86, 2.52], "O63": [10.73, 1.4, 2.59], "O64": [6.58, 7.69, 5.28], "O65": [7.82, 2.35, 6.4], "O66": [0.48, 2.58, 0.81], "O67": [7.73, 11.53, 0.38], "O68": [3.0, 11.38, 9.91], "Te69": [7.51, 4.32, 1.57], "Te70": [2.09, 5.96, 7.38], "Te71": [4.98, 1.97, 2.93], "Te72": [4.38, 9.57, 6.23], "Te73": [6.7, 0.92, 5.91], "Te74": [9.26, 10.42, 0.15], "Te75": [0.16, 5.71, -0.1], "Te76": [0.6, 11.78, -0.38], "Te77": [10.84, 6.19, 4.36], "Te78": [8.11, 4.29, 5.34], "Te79": [9.74, 10.68, 4.1], "Te80": [10.57, 11.31, 7.82], "Te81": [9.13, 7.36, 1.74], "Te82": [5.95, 5.99, 7.35], "Te83": [7.79, 8.96, 6.11], "Te84": [2.77, 12.04, 4.05], "Te85": [2.89, 9.55, 9.37], "Te86": [10.13, 6.02, 8.36], "Te87": [2.26, 3.03, 0.23], "Te88": [6.46, 3.32, 9.58], "Te89": [9.98, 2.54, 9.64], "Te90": [4.12, 3.04, 6.4], "Te91": [8.81, 1.54, 2.38], "Te92": [3.95, 7.2, 0.35], "Te93": [7.35, 7.98, 9.83], "Te94": [6.05, 7.59, 3.32], "Te95": [1.2, 8.15, 1.98], "Te96": [6.43, 12.06, 10.26], "Te97": [5.39, 10.77, 1.97], "Te98": [0.35, 2.43, 2.8], "Te99": [0.9, 8.7, 5.53], "Te100": [2.93, 0.85, 8.75], "Te101": [3.2, 5.15, 3.25], "Zr102": [10.5, 1.92, 6.14]}}, "gap_in_hse06_ev": 3.94, "gap_in_r2scan_ev": 3.1, "levels": [{"charges": "+1/0", "above_valence_edge_in_hse06_ev": 0.75, "below_conduction_edge_in_hse06_ev": 3.19, "above_valence_edge_in_r2scan_ev": 0.37, "notes_on_hse06": ["Here a carrier lies mainly on the film's atoms beyond the defect's first neighbours at charge +1, in a trap that the film has anyway or that the defect made."]}, {"charges": "0/−1", "above_valence_edge_in_hse06_ev": 3.17, "below_conduction_edge_in_hse06_ev": 0.77, "above_valence_edge_in_r2scan_ev": 2.62, "notes_on_hse06": ["Here a carrier lies mainly on the film's atoms beyond the defect's first neighbours at charge −1, in a trap that the film has anyway or that the defect made."]}], "states_in_hse06": [{"charge": "+1", "unpaired_electrons": 1, "carriers": "some trapped elsewhere in the film", "lowest_of_the_charges_tried_at_fermi_levels": "below 0.75 eV", "formation_energy_in_r2scan_ev": -8.33, "correction_included_in_hse06_ev": 0.11, "bonds_of_the_added_Zr": "O at 2.01, O at 2.02, O at 2.08, O at 2.14, O at 2.18, O at 2.29 Å", "atoms_with_most_spin": [{"atom": "Te74", "spin": 0.29, "from_the_added_atom_angstrom": 6.6, "bonds": "O at 1.86, O at 1.93, O at 1.98, O at 2.00, O at 2.16 Å"}, {"atom": "O25", "spin": 0.24, "from_the_added_atom_angstrom": 5.2, "bonds": "Te at 2.00, Te at 2.00 Å"}, {"atom": "O41", "spin": 0.16, "from_the_added_atom_angstrom": 8.1, "bonds": "Te at 1.98, Te at 2.09, Te at 2.35 Å"}, {"atom": "O13", "spin": 0.13, "from_the_added_atom_angstrom": 6.0, "bonds": "Te at 1.89, Te at 2.16 Å"}], "other_minima": [{"uncorrected_energy_over_this_in_hse06_ev": 0.11, "unpaired_electrons": 1}, {"uncorrected_energy_over_this_in_hse06_ev": 0.95, "unpaired_electrons": 1, "carriers": "on or beside the defect"}], "unpaired_electrons_tried_in_either_method": [1], "starts": {"HSE06": 4, "r²SCAN": 12}, "largest_force_ev_per_angstrom": 0.037, "relaxed_positions_of_atoms_that_moved_over_0.15_angstrom": {"O3": [10.61, 4.38, 10.2], "O5": [5.78, 4.0, 7.08], "O6": [0.41, 11.46, 8.76], "O8": [8.8, 2.96, 3.42], "O11": [7.85, 5.58, 6.94], "O13": [8.15, 9.59, 9.66], "O14": [1.92, 4.35, 10.74], "O15": [10.96, 7.31, 7.18], "O16": [8.76, 3.1, 0.87], "O17": [9.13, 0.61, 8.16], "O18": [-0.31, 1.45, 4.82], "O21": [9.18, 10.7, 6.05], "O22": [9.18, 6.14, 4.72], "O24": [5.38, 1.43, 7.03], "O25": [9.84, -0.38, -0.25], "O27": [10.62, 7.79, 0.81], "O34": [1.43, 0.93, 2.8], "O37": [-0.69, -0.55, 6.4], "O40": [9.65, 10.54, 2.04], "O41": [8.1, 8.66, 0.72], "O42": [9.17, 7.12, 9.48], "O46": [11.82, 6.54, 9.58], "O48": [1.13, 6.53, 2.83], "O55": [6.83, 7.8, 8.05], "O57": [1.03, 9.85, -0.43], "O60": [10.8, 2.71, 8.11], "O63": [10.56, 1.23, 2.32], "O65": [8.01, 2.01, 6.21], "O67": [7.58, 11.45, 0.43], "O68": [2.84, 11.36, 9.83], "Te73": [6.66, 0.78, 5.78], "Te74": [9.04, 10.33, 0.22], "Te76": [0.55, 11.62, -0.64], "Te77": [11.15, 6.3, 4.23], "Te78": [8.28, 4.59, 5.32], "Te81": [9.18, 7.29, 1.88], "Te86": [10.35, 6.08, 8.37], "Te87": [2.14, 2.92, 0.42], "Te89": [10.02, 2.69, 9.83], "Te90": [4.28, 3.06, 6.41], "Te91": [8.65, 1.47, 2.32], "Te93": [7.46, 7.84, 9.87], "Te96": [6.24, 12.08, 10.28], "Te98": [0.0, 2.13, 3.03], "Zr102": [10.07, 1.83, 6.46]}}, {"charge": "0", "unpaired_electrons": 0, "lowest_of_the_charges_tried_at_fermi_levels": "above 0.75 eV and below 3.17 eV", "formation_energy_in_r2scan_ev": -7.96, "bonds_of_the_added_Zr": "O at 2.01, O at 2.07, O at 2.08, O at 2.09, O at 2.15, O at 2.40, O at 2.65 Å", "unpaired_electrons_tried_in_either_method": [0], "starts": {"HSE06": 3, "r²SCAN": 10}, "largest_force_ev_per_angstrom": 0.028, "relaxed_positions_of_atoms_that_moved_over_0.15_angstrom": {"O5": [5.8, 3.93, 7.05], "O8": [9.06, 2.74, 3.91], "O9": [9.21, 12.37, 4.1], "O11": [7.74, 5.68, 6.97], "O13": [7.67, 9.68, 9.6], "O15": [10.98, 7.2, 7.1], "O16": [8.92, 3.26, 1.21], "O17": [8.75, 0.16, 8.78], "O18": [0.0, 1.56, 4.74], "O21": [9.14, 10.55, 6.13], "O22": [9.09, 6.25, 4.74], "O30": [6.71, 2.56, 2.16], "O37": [-1.01, -0.37, 6.5], "O44": [9.72, 4.03, 6.06], "O45": [3.33, 2.78, 8.02], "O48": [1.08, 6.43, 2.8], "O49": [2.28, 3.67, 2.24], "O55": [6.56, 7.76, 8.08], "O60": [10.49, 2.44, 7.87], "O62": [10.32, 5.75, 2.54], "O63": [10.71, 1.38, 2.34], "O65": [7.97, 1.75, 6.41], "Te73": [6.61, 0.66, 5.81], "Te77": [11.06, 6.26, 4.18], "Te78": [8.18, 4.72, 5.36], "Te80": [10.44, 11.24, 7.9], "Te86": [10.2, 6.16, 8.37], "Te90": [4.29, 3.02, 6.42], "Te98": [0.26, 2.26, 2.91], "Zr102": [10.01, 1.89, 5.94]}}, {"charge": "−1", "unpaired_electrons": 1, "carriers": "some trapped elsewhere in the film", "lowest_of_the_charges_tried_at_fermi_levels": "above 3.17 eV", "formation_energy_in_r2scan_ev": -5.34, "correction_included_in_hse06_ev": 0.09, "bonds_of_the_added_Zr": "O at 2.01, O at 2.09, O at 2.09, O at 2.10, O at 2.16, O at 2.34, O at 2.55 Å", "atoms_with_most_spin": [{"atom": "Te69", "spin": 0.46, "from_the_added_atom_angstrom": 5.6, "bonds": "O at 1.96, O at 2.03, O at 2.06, O at 2.12 Å"}], "other_minima": [{"uncorrected_energy_over_this_in_hse06_ev": 0.17, "unpaired_electrons": 1}], "unpaired_electrons_tried_in_either_method": [1], "starts": {"HSE06": 3, "r²SCAN": 12}, "largest_force_ev_per_angstrom": 0.02, "relaxed_positions_of_atoms_that_moved_over_0.15_angstrom": {"O5": [5.78, 3.96, 6.9], "O8": [9.03, 2.73, 3.95], "O9": [9.17, 12.38, 4.19], "O11": [7.76, 5.64, 6.91], "O13": [7.75, 9.63, 9.62], "O15": [10.98, 7.19, 7.11], "O16": [8.79, 3.36, 1.28], "O17": [8.75, 0.15, 8.78], "O18": [-0.05, 1.47, 4.7], "O20": [7.02, 1.54, 10.65], "O21": [9.14, 10.52, 6.19], "O22": [9.18, 6.28, 4.79], "O30": [6.7, 2.62, 2.31], "O34": [1.54, 0.9, 2.61], "O37": [-1.01, -0.4, 6.51], "O41": [8.1, 8.68, 0.74], "O45": [3.37, 2.83, 8.1], "O48": [1.14, 6.47, 2.8], "O49": [2.29, 3.68, 2.26], "O55": [6.61, 7.74, 8.09], "O60": [10.48, 2.43, 7.85], "O63": [10.63, 1.49, 2.25], "O65": [7.93, 1.77, 6.46], "Te69": [7.34, 4.57, 1.8], "Te73": [6.58, 0.66, 5.86], "Te77": [11.12, 6.27, 4.23], "Te78": [8.23, 4.7, 5.25], "Te80": [10.44, 11.22, 7.91], "Te91": [8.71, 1.72, 2.39], "Te98": [0.23, 2.24, 2.91], "Zr102": [9.96, 1.86, 5.91]}}]}